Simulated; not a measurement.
{"formula": "Cu9Fe9S16", "space_group": "P-42m", "property": "surface energy and work function", "of": {"face": "(0 0 1)", "terminations": ["Cu3Fe (out of Cu5Fe3), with 8 S at 1.31 Å beneath it as cut", "Cu2Fe2 (out of Cu5Fe3), with 8 S at 1.31 Å beneath it as cut"]}, "method": {"name": "r²SCAN on a slab", "program": "dft", "known_error": "In our r²SCAN tests on four faces of Fe and Ni, work functions were 0.25 to 1.0 eV too low, and Fe's mean surface energy matched measurement; other magnets' are untested."}, "notes": ["The slab was started in the crystal's magnetic order, and no other was tried at the face.", "The surface stress is rough: in our test on one face of a metal, it went from 0.8 to 1.9 N/m with the mesh and the thickness.", "The moments are sizes, for each element's outermost atoms, however deep those lie. Each is within a sphere whose radius is about 0.4 of its atom's shortest bond, so a change in that bond at the face changes the value by that alone.", "The cut shares one plane's atoms unevenly between the two sides, and a face that ends in a whole plane can have very different values.", "The cut breaks 9.1 Cu–S (2.32 to 2.34 Å), 5.4 Fe–S (2.26 to 2.29 Å), 0.9 Cu–Fe (2.68 Å) and 0.9 Fe–Fe (2.68 Å) bonds per nm², for the two new faces together.", "The slab's two sides differ, so its energy and stress are their means, and any pair of numbers is in the order of the terminations.", "The slab is bare and stoichiometric. A learned potential (PET-OMat) chose its cut and starting positions, from which r²SCAN relaxed it, with its middle held. A reconstruction may have been missed, and no other thickness was tried.", "The remaining notes are on the crystal's structure and ground state.", "In square sheets of Fe in tetrahedra, r²SCAN gives moments that are too large, and often a gap. Real crystals with such sheets are mostly metals, with smaller moments or, as in FeSe and LiFeAs, no magnetic order.", "r²SCAN can give a metal moments that are too large, or that the real one lacks, and can choose the wrong order."], "caution": "Some of these results are doubtful; see the notes after them.", "structure": {"cell": {"a": 10.511, "c": 5.37}, "sites": [["Cu", "1a", 0, 0, 0], ["Cu", "4j", 0.2428, 0.5, 0.5], ["Cu", "4n", 0.2516, 0.2516, 0.0109], ["Fe", "1b", 0.5, 0.5, 0.5], ["Fe", "1c", 0, 0, 0.5], ["Fe", "1d", 0.5, 0.5, 0], ["Fe", "2e", 0.5, 0, 0], ["Fe", "4k", 0.2581, 0, 0.5], ["S", "4n", 0.1272, 0.1272, 0.7434], ["S", "4n", 0.3754, 0.3754, 0.7486], ["S", "8o", 0.1232, 0.3752, 0.2436]], "relaxed_in": "r²SCAN", "starting_structure": "a measured one from the Crystallography Open Database", "slab": {"atoms": 68, "thickness_A": 10.7, "surface_cell": {"a": 10.45, "b": 10.57, "gamma": 90.0}}}, "values": {"mean_surface_energy_J_per_m2": 0.59, "work_function_eV": [4.96, 5.36], "mean_tensile_surface_stress_averaged_over_directions_N_per_m": -0.4, "outer_atoms_move_out_from_slab_middle_A": [{"Cu": {"least": -1.28, "greatest": -0.75}, "Fe": -0.74}, {"Cu": -2.38, "Fe": -2.68}], "moment_within_spheres_of_topmost_atoms_μB": [{"Fe": 3.09}, {"Fe": 2.91}], "their_moment_within_spheres_in_the_crystal_μB": [{"Fe": 2.91}, {"Fe": 3.38}]}, "ground_state": {"method": "r²SCAN", "program": "dft", "energy_above_hull_meV_per_atom": 32, "magnetic_order": "ferrimagnetic", "kind_of_order_is_decided_in_this_method": false}, "notes_on_the_results": {"notes": ["Relaxing forms new Fe–S bonds of 2.30 Å in place of severed ones.", "It moves Fe atoms by up to 2.7 Å, so the values are of a face that has rearranged, and may no longer end as it was cut.", "The slab has a gap of 0.11 eV, at whose middle the Fermi level is taken.", "The remaining notes are on the crystal's structure and ground state.", "The magnetic order is undecided, since the lowest states are too close to rank with confidence.", "In its magnetic order, a distortion strains the crystal by up to 0.6% and shifts atoms by up to 0.03 Å, which is averaged out in the structure that is given."]}, "run_times": {"this_property": ["The learned potential PET-OMat, first guess at the structure, which DFT may not use (34 atoms): 9 s on 4 vCPUs (Intel Xeon).", "The learned potential PET-OMat, screening and relaxations of candidate slabs, 4 runs: from 68 s (at most 96 atoms, 1 face) to 3.3 min (at most 115 atoms, 5 faces) on 16 vCPUs, summing to 8.6 min.", "r²SCAN relaxation in a fixed cell, 4 runs (spin-polarised, cell with vacuum): from 2.7 min (34 atoms, 28 k-points, 6 steps) to 20 min (68 atoms, 21 k-points, 10 steps) on 16 vCPUs, summing to 47 min.", "r²SCAN single point, 7 runs (spin-polarised): from 2.5 min (34 atoms, 66 k-points, cell with vacuum) to 12 min (68 atoms, 44 k-points, cell with vacuum) on 16 vCPUs (AMD EPYC), summing to 53 min.", "r²SCAN single point with band energies (68 atoms, 36 k-points, bands at 14 k-points, spin-polarised, cell with vacuum): 12 min on 16 vCPUs (AMD EPYC).", "Together these used 32 vCPU-hours.", "These runs were for 4 cuts of its faces together."]}}